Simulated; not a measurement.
{"formula": "Sn3AsTe2", "space_group": "C2/c", "property": "relaxed structure and formation energy", "method": {"name": "r²SCAN+rVV10", "program": "dft"}, "notes": ["A learned potential took the relaxation's first steps, and DFT finished it. No distortion of lower symmetry was looked for, except any that an order of spins or orbitals brings, so the crystal may be unstable against one.", "The values with spin–orbit coupling rest on a further run, with no atom moved. All the others leave it out.", "The hull is built from a list of measured and predicted phases of these elements, in the same method. Most of those were relaxed by a learned potential and then loosely by DFT, which in a few left the potential's cell as it was.", "The states at the Fermi level are averaged over about 0.1 eV.", "A label such as Sn1 counts that element's sites, in the structure's order.", "The formation energy is relative to grey Sn, grey As and trigonal Te.", "Our list of phases has no other structure of this formula, so none was compared."], "structure": {"cell": {"a": 13.788, "b": 6.1, "c": 8.602, "beta": 108.09}, "sites": [["Sn", "4e", 0, 0.0177, 0.25], ["Sn", "8f", 0.1464, 0.4979, 0.073], ["As", "4e", 0, 0.4882, 0.25], ["Te", "8f", 0.1719, 0.0027, 0.586]], "relaxed_in": "r²SCAN+rVV10", "before_relaxation": {"source": "a calculated one from the Alexandria database", "space_group": "C2/c", "cell": {"a": 13.989, "b": 6.151, "c": 8.7, "beta": 108.02}, "sites": [["Sn", "4e", 0, 0.0112, 0.25], ["Sn", "8f", 0.1463, 0.4981, 0.0725], ["As", "4e", 0, 0.4923, 0.25], ["Te", "8f", 0.172, 0.0017, 0.586]]}}, "values": {"formation_energy_eV_per_atom": -0.178, "energy_above_hull_meV_per_atom": 43, "cohesive_energy_eV_per_atom": 3.26, "band_gap_eV": 0.0, "states_at_fermi_level_per_eV_per_atom": 0.47, "unenhanced_sommerfeld_coefficient_mJ_per_K2_per_mol_of_atoms": 1.1, "density_g_per_cm3": 6.63, "volume_Å3_per_atom": 28.65, "magnetic_order": "none", "formation_energy_with_spin_orbit_eV_per_atom": -0.169, "band_gap_with_spin_orbit_eV": 0.0, "states_at_fermi_level_with_spin_orbit_per_eV_per_atom": 0.46, "dimensions_of_bonding": 3, "is_polar": false, "nearest_neighbours_Å": {"Sn–As": 2.87, "Sn–Te": 3.06}, "neighbours": {"Sn1": "2 As at 2.87 and 3.23 Å and 4 Te at 3.12 Å", "Sn2": "2 As at 2.88 Å and 4 Te at 3.06 to 3.21 Å [SnAs₂Te₄ octahedron, angles 84 to 97°]", "As": "6 Sn (1 at 2.87, 4 at 2.88 and 1 at 3.23 Å)", "Te": "6 Sn at 3.06 to 3.21 Å"}, "shortest_distances_of_other_pairs_Å": {"Sn–Sn": 3.84}, "lowest_mixture_of_other_formulas": [{"formula": "SnTe", "space_group": "Fm-3m", "share_of_atoms": 0.667, "formation_energy_eV_per_atom": -0.283, "structure_is_from": "the Materials Project"}, {"formula": "SnAs", "space_group": "I4mm", "share_of_atoms": 0.333, "formation_energy_eV_per_atom": -0.094, "structure_is_by_analogy": true}], "energy_above_that_mixture_meV_per_atom": 43}, "notes_on_the_results": {"notes": ["Through its 2 As and 4 Te, each Sn shares edges with 12 Sn, and corners with 6 Sn (Sn–As/Te–Sn 167 to 180°).", "No lower state came from starting with parallel or opposed spins."], "on_the_method": {"known_error": "On compounds with a large volume per atom in our tests, it missed measured formation enthalpies by 0.06 eV per atom and volumes by 1.7% on average. Its competing phases and elements may have used any of our builds. Put on one zero, their energies agreed within 0.13 meV per atom in nine of ten, but about one magnetic run in fifty ended in another state."}}, "run_times": {"relaxation_and_ground_state": ["The learned potential PET-MAD, first guess at the structure, which DFT may not use (12 atoms): 17 s on 4 vCPUs (AMD EPYC).", "r²SCAN+rVV10 single point (12 atoms, 30 k-points, spin-polarised): 24 s on 4 vCPUs (AMD EPYC).", "r²SCAN+rVV10 single point, 11 runs: from 7 s (12 atoms, 108 k-points, light settings) to 26 s (24 atoms, 60 k-points, spin-polarised, light settings) on 16 vCPUs, summing to 2.8 min.", "r²SCAN+rVV10 relaxation, 2 runs (12 atoms): 19 s (120 k-points, 8 steps) and 68 s (288 k-points, 5 steps) on 16 vCPUs.", "r²SCAN+rVV10 single point with band energies (12 atoms, 162 k-points, bands at 199 k-points): 18 s on 16 vCPUs (AMD EPYC).", "r²SCAN+rVV10 single point with density of states (12 atoms, 75 k-points, 600-point k-mesh for the density of states): 16 s on 16 vCPUs (AMD EPYC).", "r²SCAN+rVV10+SOC single point with density of states (12 atoms, 75 k-points, 600-point k-mesh for the density of states): 85 s on 16 vCPUs (Intel Xeon).", "Together these used 1.7 vCPU-hours."]}}